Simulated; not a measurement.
{"formula": "GaS", "space_group": "P6_3/mmc", "property": "the elastic constants, and the bulk, shear and Young's moduli", "method": {"name": "small strains, starting from the crystal as relaxed in revPBE", "program": "our DFT code", "run_in": "revPBE", "as_run": ["Our DFT code strained the relaxed crystal, in revPBE."], "by_quantity": ["elastic constant C₁₁, elastic constant C₁₂, elastic constant C₁₃, elastic constant C₃₃, elastic constant C₄₄, elastic constant C₆₆: revPBE; from a calculation that gave no moduli"], "in_general": "The cell is strained slightly along each independent direction, its atoms are relaxed, and the elastic constants are read from the stresses, in the ground state's own method and magnetic order. The moduli are Hill's means for a dense polycrystal at 0 K. They say how a perfect crystal gives at first, and nothing of when it yields or breaks. Our DFT code, VASP or ABINIT gives the forces and stresses, and our own scripts fit the constants to them. Outside our DFT code they also relax the atoms, and they correct VASP's stress for its cutoff."}, "notes": ["Our DFT code strained the relaxed crystal, in revPBE."], "caution": "Some of these results are doubtful; see the notes after them.", "structure": {"cell": {"a": 3.663, "c": 20.67}, "sites": [["Ga", "4f", "1/3", "2/3", 0.1898], ["S", "4f", "1/3", "2/3", 0.6374]], "relaxed_in": "revPBE", "starting_structure": "a measured one from the Crystallography Open Database"}, "values": {"bulk_modulus_in_GPa": null, "shear_modulus_in_GPa": null, "Young's_modulus_in_GPa": null}, "notes_on_the_results": {"notes": ["Elastic constants in GPa (atoms relaxed under strains of about 1%, x along a and y in the plane of a and b): C₁₁ = 75.5, C₁₂ = 16.8, C₁₃ = 0.1, C₃₃ = 0.4, C₄₄ = 0.1.", "Hill's mean would give a bulk modulus of 10.5 GPa and a shear modulus of 7.6 GPa. Those may be far off, and don't count as results, since the strain ε₃ costs too little to tell whether the crystal is mechanically stable."], "on_the_method": {"caveats": ["Its layers, chains or molecules are all but unbound in this functional, so its volume probably depends on where the relaxation stopped."]}}, "run_times": {"this_calculation": ["Our DFT code, revPBE relaxation in a fixed cell for the elastic constants, 3 runs (8 atoms, 128 k-points): from 10 s (3 steps) to 13 s (1 step) on 4 vCPUs (Intel Xeon), summing to 33 s.", "Our DFT code, revPBE relaxation in a fixed cell for the elastic constants, 2 runs (8 atoms, 128 k-points): 9 s (4 steps) and 10 s (5 steps) on 16 vCPUs (Intel Xeon).", "Together these used 7.3 vCPU-minutes."]}}